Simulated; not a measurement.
{"formula": "CsCuAm2Se4", "space_group": "Cmcm", "property": "plasma frequency and Fermi velocity", "method": {"name": "r²SCAN+rVV10", "program": "The DFT code and BoltzTraP2 26.3.1", "known_error": "In our tests on 28 metals, its plasma frequencies missed the measured ones by 13% in the median and were mostly too high, most of all in the magnets Fe and FeSn, at 1.7 and 2.6 times the measured."}, "notes": ["BoltzTraP2 interpolated the bands from 258 irreducible k-points. The sums over the Fermi surface are at 300 K, without spin–orbit coupling. The plasma frequency is Drude's, unscreened. All electrons are taken to have one mean free path λ, which isn't calculated. Correlations that make electrons heavier are left out.", "In reality an actinide's 5f bands are much changed by spin–orbit coupling and by correlation, which are left out, so these figures are only a rough guide wherever those bands reach the Fermi level.", "These are the figures of the magnetic order that is given, and can change much with that order.", "The remaining notes are on the crystal's structure and ground state.", "Nearly all the compounds of Am from which the hull is built are copies of like elements' compounds, so a missing competing phase is likelier than usual.", "A partly filled 5f shell has several states in r²SCAN, and a calculation can end in one that is up to 0.1 eV per atom above the lowest, with another gap and another ranking of the magnetic orders. In our tests against measurement, r²SCAN bound trivalent americium too weakly, by about 0.8 eV for each Am atom, and tetravalent by 0.4. So it can make americium divalent where it really isn't.", "The ground state's moments on americium are the spins alone, without the orbital moments that spin–orbit coupling brings. In trivalent americium, the usual kind, the orbital moment cancels the spin, so americium may really have no moment.", "r²SCAN puts the filled 5f levels of americium too high and the empty ones too low, which can close a gap, and then makes its magnetic order unreliable.", "r²SCAN+rVV10 can give a metal moments that are too large, or that the real one lacks, and can choose the wrong order."], "caution": "The crystal's structure or ground state is in some doubt; see the notes after the results.", "values": {"plasma_frequency_eV": 1.3, "rms_fermi_velocity_1e5_m_per_s": 1.7, "resistivity_times_mean_free_path_1e-16_ohm_m2": 54.4, "lowest_plasma_frequency_eV": 0.88, "highest_plasma_frequency_eV": 1.65, "resistivity_times_mean_free_path_along_best_axis_1e-16_ohm_m2": 36.2, "resistivity_times_mean_free_path_along_worst_axis_1e-16_ohm_m2": 99.7, "spin_polarisation_of_current_percent": 100}, "structure": {"cell": {"a": 4.204, "b": 14.736, "c": 14.471}, "sites": [["Cs", "4c", 0, 0.1041, 0.25], ["Cu", "4c", 0, 0.8325, 0.25], ["Am", "8f", 0, 0.3664, 0.0577], ["Se", "4a", 0, 0, 0], ["Se", "4c", 0, 0.4175, 0.25], ["Se", "8f", 0, 0.2584, 0.6105]], "relaxed_in": "r²SCAN+rVV10", "starting_structure": "a guess, made by putting other elements into another crystal's structure, with its cell estimated from like compounds, by learned potentials and a fit to DFT's volumes"}, "ground_state": {"method": "r²SCAN+rVV10", "program": "dft", "energy_above_hull_meV_per_atom": 0, "magnetic_order": "ferromagnetic"}, "notes_on_the_results": {"notes": ["The plasma frequency is 1.65 eV along a, 1.23 along c and 0.88 along b, with a root mean square of 1.30.", "The resistivity times λ is 36.2 × 10⁻¹⁶ Ω m² along a, 57.1 along c and 99.7 along b, with a harmonic mean of 54.4.", "The mean plasma frequency is 1.30 eV for the majority spin and 0.00 eV for the minority spin, which add in squares. In these sums the two spins have 0.62 and 0.00 states per eV and atom. With one relaxation time, the current's spin polarisation is 100%, in favour of the majority spin.", "The remaining notes are on the crystal's structure and ground state.", "Spin–orbit coupling takes the ground state's density of states at the Fermi level from 0.62 to 0.86 per eV per atom. So large a change may come from a sharp peak, and is then unreliable."]}, "run_times": {"this_property": ["r²SCAN+rVV10 single point with band energies, 5 runs (16 atoms, 192 k-points, spin-polarised): from 2.7 min (bands at 50 k-points) to 9.6 min (bands at 320 k-points) on 16 vCPUs (Intel Xeon), summing to 30 min.", "BoltzTraP2, band interpolation and Boltzmann transport, 3 runs (16 atoms, 16 bands): from 2 s (50 irreducible k-points) to 3 s (258 irreducible k-points) on 4 vCPUs (AMD EPYC), summing to 7 s.", "Together these used 8.1 vCPU-hours."]}}